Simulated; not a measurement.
{"formula": "AmPO4", "space_group": "P2_1/c", "property": "effective masses", "method": {"name": "r²SCAN without spin–orbit coupling or phonons, as the bare bands' conductivity masses, averaged over each edge's carriers at 300 K", "program": "The DFT code and BoltzTraP2 26.3.1"}, "notes": ["A carrier's mass is the harmonic mean over directions.", "The distance to the next band is the least at one k-point, among the states within 0.1 eV of the edge.", "A density-of-states mass is that of one band with both spins which would hold as many carriers.", "The moments are held in their order, which a real crystal may have lost at 300 K. Another order, even of nearly the same energy, can halve or double a heavy mass.", "Values are capped at 50 mₑ. A heavier mass is only rough, and the interpolation's noise can make it far too light.", "In reality an actinide's 5f bands are much changed by spin–orbit coupling and by correlation, which are left out, so the figures for any edge that is made of them are only a rough guide.", "Coordinates of k are in the reciprocal axes of the conventional cell.", "The remaining notes are on the crystal's structure and ground state.", "Nearly all the compounds of Am from which the hull is built are copies of like elements' compounds, so a missing competing phase is likelier than usual.", "A partly filled 5f shell has several states in r²SCAN, and a calculation can end in one that is up to 0.1 eV per atom above the lowest, with another gap and another ranking of the magnetic orders. In our tests against measurement, r²SCAN bound trivalent americium too weakly, by about 0.8 eV for each Am atom, and tetravalent by 0.4. So it can make americium divalent where it really isn't.", "The ground state's moments on americium are the spins alone, without the orbital moments that spin–orbit coupling brings. In trivalent americium, the usual kind, the orbital moment cancels the spin, so americium may really have no moment.", "r²SCAN puts the filled 5f levels of americium too high and the empty ones too low, so the real gap may be much wider than r²SCAN's, as it was by 1.5 to 2 eV in our tests of three dioxides.", "With spin–orbit coupling a gap in r²SCAN is usually too narrow, so it needn't be nearer the real one than the gap without.", "r²SCAN can choose the wrong magnetic order, or give one to a crystal that really has none."], "caution": "Some of these results are doubtful; see the notes after them.", "values": {"electron_mass_mₑ": 20, "electron_masses_by_direction_mₑ": {"at 5° from a": 8.9, "at 5° from the normal to the ab plane": 40, "along b": "over 50"}, "electron_density_of_states_mass_mₑ": 15, "effective_density_of_conduction_states_at_300_K_per_cm3": 1.5e+21, "conduction_bottom_at": "near k = (0.5, 0.31, 0)", "distance_to_the_next_conduction_band_of_its_spin_eV": 0.0, "distance_to_the_conduction_bottom_of_the_other_spin_eV": 2.59, "hole_mass_mₑ": 15, "hole_masses_by_direction_mₑ": {"at 13° from a": 9.3, "along b": 21, "at 13° from the normal to the ab plane": 22}, "hole_density_of_states_mass_mₑ": 9.5, "effective_density_of_valence_states_at_300_K_per_cm3": 7.3e+20, "valence_top_at": "near k = (0.05, 0, 0.14)", "distance_to_the_next_valence_band_of_its_spin_eV": 0.0, "distance_to_the_valence_top_of_the_other_spin_eV": 1.89}, "structure": {"cell": {"a": 6.418, "b": 6.992, "c": 8.148, "beta": 126.73}, "sites": [["Am", "4e", 0.1814, 0.1616, 0.2775], ["P", "4e", 0.3109, 0.6644, 0.197], ["O", "4e", 0.1204, 0.6643, 0.6177], ["O", "4e", 0.1937, 0.5088, 0.2525], ["O", "4e", 0.3362, 0.6053, 0.0277], ["O", "4e", 0.409, 0.2158, 0.1231]], "relaxed_in": "r²SCAN", "starting_structure": "a guess, made by putting other elements into another crystal's structure, with its cell estimated from like compounds, by learned potentials and a fit to DFT's volumes"}, "ground_state": {"method": "r²SCAN", "program": "dft", "energy_above_hull_meV_per_atom": 0, "magnetic_order": "ferromagnetic", "kind_of_order_is_decided_in_this_method": false}, "notes_on_the_results": {"notes": ["Electrons, whose edge lies at a point near k = (0.5, 0.31, 0): 8.91 mₑ at 5° from a, 39.8 at 5° from the normal to the ab plane and 88 along b, with a harmonic mean of 20.2. Their density-of-states mass, that of one band with both spins which would hold as many carriers as all their valleys do, is 15.2 mₑ. At the edge's own wavevector, the next band of its spin lies 0.01 eV higher. Among the states within 0.1 eV of the edge, that vertical distance falls to zero. The other spin's edge lies about 2.59 eV higher.", "HSE06 puts the conduction bottom near k = (0.42, 0.25, −0.75), so the electrons' masses may differ from these.", "The gap of these bands, 0.57 eV, is well under HSE06's, 3.34, so their edges may be other states than the real ones, or have other shapes.", "The remaining notes are on the crystal's structure and ground state.", "The magnetic order is undecided, since the lowest states are too close to rank with confidence."], "on_the_method": {"known_error": "We have no test on magnets or on bands as narrow as its electrons' and holes', whose masses depend strongly on the functional, and whose real carriers often hop as small polarons."}}, "run_times": {"this_property": ["r²SCAN single point with band energies, 6 runs (24 atoms, 144 k-points, spin-polarised): from 92 s (bands at 2 k-points) to 5.4 min (bands at 320 k-points) on 16 vCPUs (Intel Xeon), summing to 20 min.", "BoltzTraP2, band interpolation and Boltzmann transport (24 atoms, 16 bands, 333 irreducible k-points): 9 s on 4 vCPUs (Intel Xeon).", "Together these used 5.3 vCPU-hours."]}}